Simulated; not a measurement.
{"formula": "C", "crystal": "diamond", "space_group": "Fd-3m", "property": "how much a point defect lowers the lattice thermal conductivity", "of": {"defect": "Si between the atoms", "charge": 0, "unpaired_electrons": 2, "masses_amu": {"Si": 28.1}, "1e20_per_cm3_as_percent_of_the_atoms": 0.056}, "series": ["Defects between the atoms in diamond, at a charge of 0, as scatterers of heat", "Si between the atoms in diamond, at each charge, as a scatterer of heat", "Si between the atoms in different crystals, at a charge of 0, as a scatterer of heat"], "method": {"programs": "VASP 6.6.1 for the forces, phono3py 4.13 for three-phonon scattering and the Boltzmann equation, FourPhonon 1.3 for four-phonon scattering, and our own scripts for the sum over the three lowest branches, isotope scattering (by Tamura's formula), relaxations, force constants and T-matrix", "steps": ["The defect's spin and starting structure were taken from a separate search of ours in VASP, among several structures. ", "It was relaxed in r²SCAN in supercells of 64 and 216 sites, and from r²SCAN's structure in HSE06 and in PBEsol in 64, each at that method's own lattice constants, with its spin held. Since one k-point can distort a defect in the small supercell, r²SCAN relaxed it there with 4 symmetric ones, and the force that one alone then leaves was taken out of the other two methods' relaxations. Its distances and stretching constants are given for the large supercell in r²SCAN, and for the small one in the other two. ", "In each of those, force constants were calculated for the guest and its first neighbours, and for any far-moved or spin-bearing atoms and their neighbours, by moves of ±0.02 Å, with symmetry used for equivalent atoms. In r²SCAN's small supercell that was done for the nearest 21 atoms, out to about the second neighbours, and every method takes the outer ones' part from there. HSE06 and PBEsol take the change from the small supercell to the large one from r²SCAN. Further out, to about 7 Å, the change in the force constants comes from the defect's strain and the pure crystal's third-order constants.", "Each phonon's rate of scattering is the T-matrix's, which holds to all orders for one defect in an endless crystal (after Mingo and others, 2010). It's averaged over the defect's orientations, multiplied by the concentration, and added to the phonon's other rates. A rate that is given for a frequency is a weighted mean over the phonons within about 12% of it, each scaled to it as the fourth power (or within about 20% and as the square, for the pure crystal's). So near a sharp resonance it can be far from the rate at that very frequency. Mass and bonds interfere, so their separate parts don't add up to the whole. A resonance here is a frequency at which one scattering channel's phase shift rises through an odd multiple of π/2, where that channel scatters as strongly as it can. It may be sharp or very broad, and is counted only if the shift goes on by at least 0.1π before it falls back. The shifts are found with the crystal's spectrum smoothed over about 0.2% of its highest frequency, so a resonance that needs a sharper feature of that spectrum, such as a flat band's edge, isn't counted. In 200 tests on coarser grids of frequencies and wavevectors, 96% gave the same result within 3%. In the others the lowest resonance moved by up to 60%, or was found on only one grid.", "The pure crystal was relaxed in each method, at 0 K and with no thermal expansion. HSE06's was relaxed in r²SCAN with the hybrid's change in the forces and stress added, as found in a supercell of 64 atoms.", "Its harmonic force constants come from moving each atom by ±0.02 Å, in r²SCAN in a supercell of 216 atoms. HSE06's and PBEsol's are those, plus the method's own difference from r²SCAN in 64 atoms. Each supercell has one k-point, away from Γ, and a cutoff of 420 eV.", "Its third- and fourth-order constants were fitted to the forces in small, randomly shaken supercells, in r²SCAN and in PBEsol. HSE06 has no fit of its own. It takes r²SCAN's, with the third order multiplied by 1.06, the ratio of the two methods' cubic forces in one shaken supercell.", "The conductivity is the lattice's alone, with three-phonon, four-phonon and natural isotope scattering, and is a mean over directions unless one is named. Relaxation times were summed over a mesh of 29,791 wavevectors, except in the three lowest branches, which our own script summed over 6,000 distinct ones that crowd towards Γ. There the three- and four-phonon rates are interpolated, with the three-phonon ones near Γ calculated on meshes two and four times as fine. For longer waves than were calculated, both are taken to fall as the square of the frequency. What the full solution of the Boltzmann equation adds to the relaxation times' result was taken from a mesh of 9,261 wavevectors, and the tunnelling between branches was added."], "known_error": "This method missed our pass mark against measurements at 300 K. For 11 impurities that give few free carriers, r²SCAN's added thermal resistivity is typically off by a factor of 1.6, either way, where the mark was 1.5. The worst three are off by 2.5 to 3, and the conductivity itself typically by 22%. Of 21 pairs of their samples that differ clearly, 15 are in the right order. A twelfth impurity gave no result. No interstitial is in that check. The change in the force constants is cut off beyond the nearest atoms, in every method alike. Against r²SCAN's own forces for a frozen sound wave, on ten dopants, that put the bonds' part of the scattering off by about 10% in the middle of the acoustic band, and by a typical factor of 1.5 (2.7 at worst) at the lowest frequencies tested, either way. Against published calculations of 12 defects, r²SCAN's added resistivity is within 40% for nine. For three shallow dopants it's about two to four times smaller than theirs, which we haven't explained."}, "structure": {"host": {"sites_in_r²SCAN": [["C", "8a", 0.125, 0.125, 0.125]], "origin_choice": 2, "starting_structure": "a measured one from the Crystallography Open Database"}, "the_guest's_place_in_r²SCAN_as_fractions_of_the_cell": [0.859, 0.364, 0.364], "nearby_atoms_in_r²SCAN_in_Å_from_the_guest_with_x_along_a_and_y_in_the_plane_of_a_and_b": [["Si", 0.0, 0.0, 0.0], ["C", 0.3, 1.16, 1.16], ["C", -0.96, -0.97, 1.04], ["C", -0.96, 1.04, -0.97], ["C", 1.08, -0.96, -0.96], ["C", 1.51, 0.84, 0.84], ["C", 0.08, -1.77, -1.77], ["C", -1.77, -1.79, 0.06], ["C", -1.77, 0.06, -1.79], ["C", 0.05, -1.77, 1.85], ["C", 0.05, 1.85, -1.77], ["C", -1.79, 0.04, 1.87], ["C", -1.79, 1.87, 0.04], ["C", 1.9, -1.79, 0.03], ["C", 1.9, 0.03, -1.79], ["C", 2.04, -0.04, 1.83], ["C", 2.04, 1.83, -0.04]]}, "notes": {"on all the methods": ["These values are for this defect alone, spread at random, with no clusters or precipitates. The higher concentrations may be far more than the crystal can dissolve.", "Scattering by the defect's spin, or by its hopping between equivalent distortions, is left out.", "Spin–orbit coupling is left out.", "In r²SCAN, the added resistivity at 1e20 per cm³ changes by 1.1% without the finest mesh of wavevectors, by relaxation times, and by 0.22% if the second neighbours' own force constants come from the strain alone.", "In the small supercell, one k-point leaves a force of up to 0.35 eV/Å in r²SCAN on the structure that was relaxed with several. So the defect feels its periodic images strongly there, and the other methods' differences from r²SCAN are less sure.", "The pure crystal's own force constants and scattering rates were calculated once beforehand, in 65 core-hours, which the runs below leave out."]}, "run_times": ["r²SCAN relaxation in VASP, 2 runs (65 to 217 atoms): 396 to 985 s each on 32 vCPUs (AMD EPYC).", "r²SCAN relaxation in VASP (65 atoms): 46 s on 16 vCPUs (Intel Xeon).", "r²SCAN force constants in VASP, 2 runs (65 atoms): 271 to 1,502 s each on 16 vCPUs (AMD EPYC, Intel Xeon).", "the change in the force constants, and the supercell's stability, 8 runs: 1 to 3 s each on 4 vCPUs (AMD EPYC, Intel Xeon).", "r²SCAN force constants in VASP, 9 runs (217 atoms): 696 to 1,349 s each on 32 vCPUs (AMD EPYC, Intel Xeon).", "the T-matrix, and the Boltzmann equation in phono3py, 3 runs: 302 to 352 s each on 16 vCPUs (AMD EPYC).", "the scattering's phase shifts, for any resonances, 3 runs: 82 to 116 s each on 16 vCPUs (AMD EPYC, Intel Xeon).", "HSE06 relaxation in VASP (65 atoms): 350 s on 16 vCPUs (AMD EPYC).", "HSE06 single point, with the orbitals' phases, in VASP (65 atoms): 152 s on 16 vCPUs (AMD EPYC).", "HSE06 force constants in VASP, 2 runs (65 atoms): 1,555 to 3,053 s each on 16 vCPUs (AMD EPYC).", "PBEsol relaxation in VASP (65 atoms): 119 s on 16 vCPUs (AMD EPYC).", "PBEsol force constants in VASP (65 atoms): 684 s on 16 vCPUs (AMD EPYC)."]}